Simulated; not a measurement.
{"formula": "SiSe", "space_group": "Imma", "property": "band gap", "method": {"name": "HSE06, without phonons or spin–orbit coupling, but for the values that name the coupling", "program": "dft"}, "notes": ["The change that spin–orbit coupling makes to the gap is from HSE06 made self-consistent with it.", "Coordinates of k are in the reciprocal axes of the conventional cell."], "values": {"band_gap_eV": 0.72, "gap_type": "direct", "valence_top_at": "Γ", "conduction_bottom_at": "Γ", "least_direct_gap_eV": 0.72, "band_gap_with_spin_orbit_eV": 0.72, "least_direct_gap_with_spin_orbit_eV": 0.72}, "structure": {"cell": {"a": 3.503, "b": 3.964, "c": 15.145}, "sites": [["Si", "4e", 0, 0.25, 0.0426], ["Se", "4e", 0, 0.25, 0.3592]], "relaxed_in": "r²SCAN+rVV10", "starting_structure": "a calculated one from the Alexandria database"}, "ground_state": {"method": "r²SCAN+rVV10", "program": "dft", "energy_above_hull_meV_per_atom": 66, "band_gap_eV": 0.2, "magnetic_order": "none"}, "notes_on_the_results": {"notes": ["The conduction bands are as low at the zone-boundary point k = (0, 0, 1), to within 0.01 eV."], "on_the_method": {"known_error": "In our tests on 27 semiconductors to which it gave under 1 eV, HSE06 missed the measured gap by 0.2 eV on average."}}, "run_times": {"this_property": ["HSE06 single point with band energies, 2 runs (4 atoms, 243 k-points): 15 s (bands at 2 k-points) and 20 s (bands at 4 k-points) on 16 vCPUs (AMD EPYC).", "r²SCAN+SOC single point with band energies (4 atoms, 147 k-points, with a search for the band edges over many further k-points): 10 s on 16 vCPUs (AMD EPYC).", "HSE06+SOC single point with band energies, 2 runs (4 atoms, 243 k-points): 1.7 min (bands at 1 k-point) and 1.8 min (bands at 4 k-points) on 16 vCPUs (AMD EPYC).", "r²SCAN single point, 2 runs (4 atoms): 4 s (100 k-points) and 8 s (384 k-points) on 4 vCPUs (AMD EPYC).", "r²SCAN single point with band energies, 2 runs (4 atoms, 243 k-points): 6 s (bands at 15 k-points) and 12 s (bands at 220 k-points) on 4 vCPUs (AMD EPYC).", "Together these used 71 vCPU-minutes."]}}